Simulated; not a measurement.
{"formula": "LiMg4PdAu2", "space_group": "R-3m", "property": "Mössbauer parameters", "of": {"nucleus": "197Au"}, "method": {"name": "r²SCAN", "program": "dft", "known_error": "Those of linear gold(I) were 11 to 38% too small, and those of square-planar gold(III) up to 1.9 mm/s off, most of all where the measured one is near zero."}, "notes": ["Spin–orbit coupling is left out, which can move the gradients at and beside Au. In our tests it moved some heavy elements' by next to nothing, and Bi's in Bi₂Se₃ by over half.", "The line was fitted to shifts from −1.47 to +2.45 mm/s, so one outside that range may be further off."], "structure": {"cell": {"a": 4.577, "c": 22.451}, "sites": [["Li", "3a", 0, 0, 0], ["Mg", "6c", 0, 0, 0.1291], ["Mg", "6c", 0, 0, 0.3786], ["Pd", "3b", 0, 0, 0.5], ["Au", "6c", 0, 0, 0.2537]], "relaxed_in": "r²SCAN", "starting_structure": "a calculated one from the Alexandria database"}, "values": {"sites": {"Au": {"isomer_shift_mm_per_s": null, "quadrupole_splitting_mm_per_s": -0.13, "Vzz_1e21_V_per_m2": -1.26, "asymmetry": 0, "Vzz_axis": "along c (towards a neighbouring Mg)"}}}, "ground_state": {"method": "r²SCAN", "program": "dft", "energy_above_hull_meV_per_atom": 0, "magnetic_order": "none"}, "notes_on_the_results": {"notes": ["The parameters are for atoms at rest. Velocities are for the γ ray of 77.3 keV. The splitting has the sign of eQVzz, for the ground level's tabulated quadrupole moment Q of +547 mb (Stone, IAEA, INDC(NDS)-0833, 2021).", "At Au the isomer shift comes out as +4.84 mm/s.", "At Au, a coarser mesh of k-points changes the quadrupole splitting by 0.02 mm/s.", "By Löwdin's projections in the DFT code, Au's d orbitals hold 9.82 electrons, and dxy + dx²−y² − (dxz + dyz)/2 − dz² is 0.00, with z along the axis of Vzz. These counts move charge from anions to cations, so they compare only between sites with like neighbours, and to about 0.03 electron. A positive imbalance makes Vzz more positive, but uneven p orbitals, which aren't counted, often outweigh it.", "The isomer shift is against a source in Pt, from the density at the nucleus by a straight line that is fitted to the measured shifts of 12 sites. It misses those by nearly a fifth of their range, so the shift isn't given as a value."]}, "run_times": {"this_property": ["r²SCAN single point with electric field gradients (8 atoms, 2,916 k-points): 43 s on 4 vCPUs (Intel Xeon).", "r²SCAN single point with electric field gradients on a coarser k-mesh as a check (8 atoms, 1,372 k-points): 61 s on 4 vCPUs (Intel Xeon).", "r²SCAN single point (8 atoms, 864 k-points): 21 s on 4 vCPUs (Intel Xeon).", "Together these used 8.3 vCPU-minutes."]}}